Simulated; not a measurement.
{"formula": "Sr2CoWO6", "space_group": "P2_1/c", "property": "magnetic ordering temperature, exchange couplings and magnons", "method": {"name": "r²SCAN+U (U = 2.3 eV on Co and 3 eV on W) fit to collinear orders' energies, with a classical Monte Carlo", "program": "The DFT code and UppASD 6.0.2", "known_error": "On oxides and fluorides with a U it was mostly too low, and came within a quarter of the measured ordering temperature for 7 of 9 in our first test but only 1 of 11 in a second, where it gave 0.1 to 2 times the measured one, and it was far too high for a ferromagnetic iodide."}, "notes": ["The couplings are from the energies of collinear orders, with the relaxed crystal held. 17 runs were made, in cells of up to 40 atoms. The k-meshes have 16 to 36 points.", "The magnons are from linear spin-wave theory without anisotropy.", "The Curie–Weiss temperature is much rougher than an ordering temperature, and can have the wrong sign where couplings compete.", "A coupling's neighbours are the number of such pairs that an atom of its first site has, on average.", "With the same couplings, quantum spins S would have mean-field and Curie–Weiss temperatures (S + 1)/S times as large as these classical ones.", "With a U the couplings and magnons may still be too strong. Classical spins order too low, which can hide that in the temperature.", "The values leave out spin–orbit coupling.", "The remaining notes are on the crystal's structure and ground state.", "In our tests on oxides, the gap in r²SCAN with a U missed measured ones by 0.5 eV on average, and was about as often too wide as too narrow.", "r²SCAN+U can choose the wrong magnetic order, or give one to a crystal that really has none."], "structure": {"cell": {"a": 5.621, "b": 5.612, "c": 9.708, "beta": 125.27}, "sites": [["Sr", "4e", 0.253, 0.0199, 0.7499], ["Co", "2a", 0, 0, 0], ["W", "2d", 0.5, 0, 0.5], ["O", "4e", 0.208, 0.0077, 0.2609], ["O", "4e", 0.2645, 0.7162, 0.0266], ["O", "4e", 0.3146, 0.2363, 0.0284]], "relaxed_in": "r²SCAN+U (U = 2.3 eV on Co and 3 eV on W)", "starting_structure": "a measured one from the Crystallography Open Database"}, "values": {"neel_temperature_K": 21, "mean_field_temperature_K": 33, "curie_weiss_temperature_K": -32, "model_keeps_the_order": true, "magnon_bandwidth_meV": 5.8, "fastest_magnon_speed_km_per_s": 4.0, "mean_spins_with_what_they_induce_μB": {"Co": 3.0}, "chief_couplings": [{"pair": "Co–Co", "distance_Å": 5.62, "neighbours": 2, "spins": "opposed", "J_meV": -0.12}, {"pair": "Co–Co", "distance_Å": 5.62, "neighbours": 2, "spins": "parallel", "J_meV": 0.05}, {"pair": "Co–Co", "distance_Å": 5.62, "neighbours": 4, "spins": "opposed", "J_meV": -0.04}, {"pair": "Co–Co", "distance_Å": 7.93, "neighbours": 2, "spins": "opposed", "J_meV": -1.36}, {"pair": "Co–Co", "distance_Å": 7.94, "neighbours": 2, "spins": "opposed", "J_meV": -2.7}]}, "measured": ["Measured on Sr(Co0.5W0.5)O3 (alloy, perovskite, I4/m): Néel temperature 22 K."], "ground_state": {"method": "r²SCAN+U", "program": "dft", "energy_above_hull_meV_per_atom": 0, "magnetic_order": "antiferromagnetic"}, "notes_on_the_results": {"notes": ["They are fitted to E = −Σ J e·e over pairs of unit vectors, so a positive J favours parallel spins. There are 6 couplings, out to 7.9 Å, which take in those of longer bonds. Of the couplings, 1 is too small to tell from none, and taken as none. The fit misses the energies by 0.05 meV per spin, where those energies span 8.5 meV per spin.", "All of one atom's couplings add up to: Co +8.60 meV. In such a sum each counts as positive where it favours this order. In the model, parallel spins lie 8.5 meV per spin above this order, with the structure held.", "In the model this order is stable against every small turn, so no spiral, canting or other order lies lower."]}, "run_times": {"this_property": ["r²SCAN+U single point, 16 runs (spin-polarised): from 11 s (20 atoms, 36 k-points) to 33 s (40 atoms, 18 k-points) on 16 vCPUs (AMD EPYC), summing to 6.2 min.", "r²SCAN+U single point (20 atoms, 36 k-points, spin-polarised): 24 s on 4 vCPUs (AMD EPYC).", "UppASD, classical Heisenberg Monte Carlo temperature scan with the model's ground state and spin waves (4 spins and 24 couplings per cell, supercells of some thousands of spins): 27 s on 16 vCPUs (AMD EPYC).", "Together these used 1.8 vCPU-hours."]}}